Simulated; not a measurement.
{"formula": "Ag2HfF6", "space_group": "P-62m", "property": "Seebeck coefficient against doping and temperature", "of": {"carriers": "electrons"}, "method": {"name": "Boltzmann equation at a constant relaxation time, on HSE06's bands with spin–orbit coupling, as our own script fitted them to its levels and r²SCAN's", "program": "The DFT code and BoltzTraP2 26.3.1", "known_error": "In our only tests with gaps over 1 eV in r²SCAN, on three oxides and TiCoSb, whose gaps reach 2.2 eV, it fell short of all 14 measured coefficients, typically by a third."}, "notes": ["BoltzTraP2 interpolated the bands from 55 k-points that symmetry leaves distinct, and misses further points near the edges by about 1 meV.", "Each mass is that of one parabolic band with as many electrons and the same conductivity or Seebeck coefficient.", "The values without an axis are for grains of all orientations side by side.", "While one sign of carrier conducts, the coefficient depends on how the relaxation time changes with energy, and not on its length. The second set of values has scattering in proportion to the density of states, which in doped crystals missed measurements by more, nearly always falling short, and sometimes had the wrong sign.", "The highest power factor is sought among the dopings of 10¹⁷ to 10²¹ per cm³ that give the coefficient the carriers' own sign, and leave the Fermi level within 0.5 eV of the gap.", "Doping only moves the Fermi level in the static crystal's bands, which is crude at 10²¹ per cm³. Phonon drag and polarons are left out, and whether the crystal can be so doped or so heated isn't calculated.", "The remaining notes are on the crystal's structure and ground state.", "r²SCAN puts Cu's and Ag's filled d levels too high, so such a compound's gap is typically 1 to 2 eV too narrow, and can close.", "With spin–orbit coupling a gap in r²SCAN is usually too narrow, so it needn't be nearer the real one than the gap without."], "caution": "Some of these results are doubtful; see the notes after them.", "structure": {"cell": {"a": 6.143, "c": 3.411}, "sites": [["Ag", "2c", "1/3", "2/3", 0], ["Hf", "1b", 0, 0, 0.5], ["F", "3f", 0.2279, 0, 0], ["F", "3g", 0.664, 0, 0.5]], "relaxed_in": "r²SCAN", "starting_structure": "a calculated one, made by putting other elements into a structure from the Materials Project or the Crystallography Open Database and relaxing it with the learned potential PET-OMat"}, "values": {"net_doping_per_cm3": [1e+18, 1e+19, 1e+20, 1e+21], "seebeck_coefficient_microvolt_per_K": {"300 K": [-417, -226, -75, null], "600 K": [-507, -311, -134, null], "900 K": [-561, -364, -177, null]}, "seebeck_coefficient_with_scattering_by_density_of_states_microvolt_per_K": {"300 K": [-368, -182, -50, null], "600 K": [-460, -265, -98, null], "900 K": [-512, -316, -135, null]}, "seebeck_coefficient_by_axis_microvolt_per_K": {"a": {"300 K": [-417, -226, -75, null], "600 K": [-508, -312, -134, null], "900 K": [-561, -364, -178, null]}, "c": {"300 K": [-417, -226, -75, null], "600 K": [-507, -311, -133, null], "900 K": [-560, -363, -177, null]}}, "conductivity_over_relaxation_time_1e18_per_ohm_m_s": {"300 K": [0.05, 0.5, 4.9, null], "600 K": [0.049, 0.49, 4.8, null], "900 K": [0.048, 0.48, 4.7, null]}, "conductivity_over_relaxation_time_by_axis_1e18_per_ohm_m_s": {"a": {"300 K": [0.052, 0.51, 5.0, null], "600 K": [0.051, 0.5, 5.0, null], "900 K": [0.05, 0.49, 4.9, null]}, "c": {"300 K": [0.048, 0.48, 4.6, null], "600 K": [0.047, 0.47, 4.6, null], "900 K": [0.046, 0.46, 4.5, null]}}, "fermi_level_above_the_conduction_band_bottom_eV": {"300 K": [-0.06, 0.01, 0.13, null], "600 K": [-0.17, -0.05, 0.12, null], "900 K": [-0.31, -0.13, 0.09, null]}, "conductivity_mass_in_electron_masses": {"300 K": [0.56, 0.56, 0.58, null], "600 K": [0.57, 0.57, 0.58, null], "900 K": [0.58, 0.58, 0.59, null]}, "seebeck_mass_in_electron_masses": {"300 K": [0.55, 0.55, 0.56, null], "600 K": [0.56, 0.56, 0.56, null], "900 K": [0.56, 0.56, 0.56, null]}, "highest_power_factor_over_relaxation_time_1e10_W_per_m_K2_s": {"300 K": 3.1, "600 K": 8.7, "900 K": 16}, "doping_at_that_power_factor_per_cm3": {"300 K": 4e+19, "600 K": 1e+20, "900 K": 2e+20}, "seebeck_coefficient_at_that_power_factor_microvolt_per_K": {"300 K": -130, "600 K": -132, "900 K": -135}, "gap_of_these_bands_eV": 4.34}, "ground_state": {"method": "r²SCAN", "program": "dft", "energy_above_hull_meV_per_atom": 15, "magnetic_order": "none"}, "notes_on_the_results": {"notes": ["The bands are r²SCAN's, corrected by a fit to HSE06's own levels at 39 k-points. Near the edges the fit misses a point that is left out of it by about 2 meV, on average.", "The bands have a gap of 4.34 eV, against a gap of 2.81 eV in r²SCAN with spin–orbit coupling.", "Within 0.3 eV of their bottom, the conduction bands have minima at Γ (one valley).", "A null Seebeck coefficient at one doping is where the Fermi level would lie over 0.5 eV beyond the gap, which wasn't calculated.", "The remaining notes are on the crystal's structure and ground state.", "The crystal lies 15 meV per atom above another structure of this formula, one built by analogy with a form of K₂HfF₆, in space group C2/c."]}, "run_times": {"this_property": ["r²SCAN+SOC single point with band energies, 2 runs (9 atoms, 112 k-points): 8 s (bands at 45 k-points) and 17 s (bands at 42 k-points) on 16 vCPUs.", "r²SCAN+SOC single point with band energies (9 atoms, 112 k-points, bands at 9 k-points): 20 s on 4 vCPUs (Intel Xeon).", "Gaussian-process model of a hybrid's correction to the bands, 3 runs: 1 to 2 s each on 4 vCPUs (AMD EPYC), summing to 4 s.", "HSE06+SOC single point with band energies, 2 runs (9 atoms, 45 k-points, light settings): 88 s (bands at 12 k-points) and 2.6 min (bands at 18 k-points) on 16 vCPUs.", "BoltzTraP2, band interpolation and Boltzmann transport (9 atoms, 22 bands, 55 irreducible k-points): 14 s on 4 vCPUs (AMD EPYC).", "BoltzTraP2, band interpolation and search for valleys (9 atoms, 22 bands, 55 irreducible k-points): 4 s on 4 vCPUs (AMD EPYC).", "Together these used 75 vCPU-minutes."]}}